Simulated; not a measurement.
{"formula": "Sc6C2OS3", "space_group": "C2/m", "property": "optical response and colour of a metal", "method": {"name": "r²SCAN", "program": "our DFT code", "known_error": "In our tests on 21 metals, its reflectance near 633 nm missed the measured one by 4 percentage points in the median, but by 19 to 28 in copper, TiN and AuAl₂, and in an earlier test by 38 in VN."}, "notes": ["The spectrum is that of independent particles, without local fields or spin–orbit coupling. The free electrons' damping isn't calculated, but taken as 0.1 eV. The transitions between bands are smeared by 0.1 eV, and their lifetimes, which would smooth peaks and dips, are left out.", "A reflectance is a flat surface's at normal incidence, and the colour is that of its mirror reflection in daylight. They and ε are means over polarisations. The film is free-standing and has that mean ε, and the sunlight is AM1.5G. The sphere is far smaller than the wavelength, and a value for a range is a mean over photon energy. The dip is the lowest clear local minimum from 390 to 750 nm, and its place is only rough.", "The lowest plasmon is taken as the first energy at which ε₁ rises through zero with an ε₂ under 2, or under 5 if that zero is sharp. The strongest peak of energy loss can lie far higher. Over 8 eV ε₁ often grazes zero, so the plasmon can be many eV wide, and another zero could have counted. Its energy hasn't been tested against measurement."], "values": {"unscreened_plasma_energy_of_free_electrons_eV": 4.0, "least_unscreened_plasma_energy_over_polarisations_eV": 3.52, "polarisation_of_plasmon_and_onset": "in the direction in which the crystal conducts best", "lowest_plasmon_eV": 12.17, "interband_onset_eV": null, "reflectance_percent": {"450 nm": 30, "550 nm": 29, "633 nm": 18, "650 nm": 17}, "permittivity_at_633_nm": {"ε1": 5.8, "ε2": 2.0}, "dip_in_reflectance": {"wavelength_nm": 710, "reflectance_percent": 14}, "interband_ε2": {"0.5 eV": 3.9, "0.75 eV": 1.2, "1 eV": 1.7, "1.25 eV": 1.7, "1.5 eV": 2.7, "2 eV": 1.8, "3 eV": 5.9, "5 eV": 7.1}, "colour_CIELAB": {"L*": 59, "a*": -11, "b*": -5, "C*": 12}, "sunlight_absorbed_by_an_opaque_piece_percent": 62, "daylight_through_a_10_nm_film_percent": 59, "width_of_hyperbolic_range_eV": 0.12, "absorption_of_a_small_sphere_in_water_um2_per_um3": {"400 to 700 nm": 11, "700 to 1350 nm": 19}, "mean_interband_ε2_from_800_to_2500_nm": 1.9}, "structure": {"cell": {"a": 5.937, "b": 10.27, "c": 6.163, "beta": 108.7}, "sites": [["Sc", "4i", 0.2712, 0, 0.7908], ["Sc", "8j", 0.2399, 0.1701, 0.2094], ["C", "4g", 0, 0.3331, 0], ["O", "2a", 0, 0, 0], ["S", "2d", 0, 0.5, 0.5], ["S", "4h", 0, 0.1653, 0.5]], "relaxed_in": "r²SCAN", "starting_structure": "a calculated one from the Alexandria database"}, "ground_state": {"method": "r²SCAN", "program": "our DFT code", "energy_above_hull_meV_per_atom": 27, "magnetic_order": "none"}, "repeats": [{"of": "a metal's optical spectrum", "report": ["Where the record gives no value, any figure that this repeat has for it isn't a value either.", "Optical spectrum by independent particles, in VASP with r²SCAN, on the structure that r²SCAN relaxed in our DFT code, without local fields or spin–orbit coupling. It takes from our DFT code what the highest bands add to ε₁. The free electrons' damping isn't calculated, but taken as 0.1 eV. VASP smears the transitions by 0.25 eV, against 0.1 in our DFT code, so more of the lowest ones' absorption can show at 0.5 eV.", "The free electrons' plasma energy is 3.91 eV (4.2 along a, 4.1 along b and 3.5 perpendicular to the ab plane). The plasmon is given for light polarised in the direction in which the crystal conducts best. That polarisation's ε₁ first rises through zero at 1.50 eV, but with an ε₂ of 2.7 that is too damped to count as a plasmon. With such a loss a zero counts only if its width is under a fifth of its energy, and this one's width is 0.40 eV. The lowest zero that is sharp, or has little loss, is the plasmon at 19.71 eV.", "The transitions between bands give a mean ε₂ of 11 at 0.5 eV, 2.5 at 1 eV, 2.9 at 2 eV, 6.0 at 3 eV and 7.4 at 5 eV. Up to 8 eV, it has peaks of 7.1 at 2.7 eV and 8.6 at 5.6 eV. For light polarised in the direction in which the crystal conducts best, their ε₂ is already over 1 at 0.3 eV, the lowest energy that is looked at, so no onset is given. A clear window, in which it stays under 1 just above the plasmon, is looked for only where the plasmon lies under 5 eV.", "At 633 nm (1.96 eV) the mean ε is 6.2 + 2.9i, which carries no surface plasmon at this wavelength, so that the quality −ε₁/ε₂ counts as 0, and a flat surface reflects 21%, as a mean over polarisations. With the polarisation, the reflectance runs from 18 to 26%, a contrast of 8 points.", "It reflects 30% at 450 nm, 28% at 550 nm and 19% at 650 nm, with a dip to 15% at 738 nm. In daylight that is a lightness L* of 59, with a* = −7 (red is positive and green negative) and b* = −5 (yellow is positive and blue negative), for a chroma of 8.", "An opaque piece absorbs 62% of sunlight (AM1.5G), and a free film 10 nm thick, with its ε averaged over directions, would pass 58% of daylight.", "A sphere of it in water, far smaller than the wavelength, has a cross-section for absorption, in μm² for each μm³, of 11 from 400 to 700 nm and 18 from 700 to 1350 nm, as means over photon energy. Between 0.5 and 5 eV its most prominent peak is at 1.31 eV, where it is 32 and ε is −3.1 + 2.7i for the polarisation that absorbs most. The sphere's plasmon needs ε₁ near −3.5 and a small ε₂.", "From 800 to 2500 nm the transitions between bands give a mean ε₂ of 3.4. Within that range their ε₂ is 11 at 0.5 eV, 3.0 at 0.75 eV, 2.5 at 1 eV, 2.5 at 1.25 eV and 2.7 at 1.5 eV.", "From 1.21 eV to 1.33 eV it is hyperbolic: ε₁ is negative for one polarisation and positive for another, and in both larger in size than ε₂. The loss matters least at 1.30 eV, where ε is −3.3 + 2.7i along b and 4.3 + 3.6i perpendicular to the ab plane. Its lower end is set by the positive ε₁, and just beyond it ε is 2.9 + 2.9i perpendicular to the ab plane. Its upper end is set by the negative ε₁, and just beyond it ε is −2.5 + 2.6i along b.", "These values are from the mean of the spectra on several k-meshes, whose plasma energies are 3.9, 3.9 and 4.0 eV."]}], "notes_on_the_results": {"notes": ["The free electrons' plasma energy is 4.00 eV (4.2 along b, 4.2 along a and 3.5 perpendicular to the ab plane). The plasmon is given for light polarised in the direction in which the crystal conducts best. That polarisation's ε₁ first rises through zero at 1.49 eV, but with an ε₂ of 2.4 that is too damped to count as a plasmon. With such a loss a zero counts only if its width is under a fifth of its energy, and this one's width is 0.45 eV. The lowest zero that is sharp, or has little loss, is the plasmon at 12.17 eV.", "Up to 8 eV, the mean ε₂ of the transitions between bands has local peaks of 2.8 at 1.6 eV, 7.9 at 2.6 eV and 8.8 at 5.6 eV. For light polarised in the direction in which the crystal conducts best, the ε₂ of the transitions between bands is already over 1 at 0.3 eV, the lowest energy that is looked at, so no onset is given. A clear window, in which it stays under 1 just above the plasmon, is looked for only where the plasmon lies under 5 eV.", "At 633 nm, depending on the polarisation, the reflectance runs from 16 to 24%, a contrast of 8 points.", "Between 0.5 and 5 eV, a small sphere of it in water absorbs with its most prominent peak at 1.27 eV, where its cross-section for each volume is 32 μm² per μm³ and ε is −3.1 + 2.5i for the polarisation that absorbs most. The sphere's plasmon needs ε₁ near −3.5 and a small ε₂.", "From 1.18 eV to 1.30 eV the crystal is hyperbolic: ε₁ is negative for one polarisation and positive for another, and in both larger in size than ε₂. The loss matters least at 1.22 eV, where ε is −4.2 + 2.6i along b and 2.5 + 1.6i perpendicular to the ab plane. Its lower end is set by the positive ε₁, and just beyond it ε is 1.3 + 1.5i perpendicular to the ab plane. Its upper end is set by the negative ε₁, and just beyond it ε is −2.4 + 2.5i along b."]}, "run_times": {"this_property": ["Our DFT code, r²SCAN single point with independent-particle optics (12 atoms, 360 k-points, 180-point k-mesh for the optics, 136 bands, k·p interpolation between the k-points): 39 s on 16 vCPUs (AMD EPYC)."]}}